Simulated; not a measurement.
{"formula": "Nb3VS6", "space_group": "P6_322", "property": "Raman spectrum", "method": {"name": "harmonic modes at Γ, from force constants by displacements in r²SCAN", "program": "The DFT code, with our own scripts for the modes and their symmetries", "known_error": "In our tests on 8 metals, half of 23 measured Raman lines were met within 2.1%, but three were 13 to 15% off."}, "notes": ["Only a few kinds of bond are examined in naming a mode's motion, so it may also stretch others.", "The lines' areas aren't calculated.", "Scattering by magnons is left out.", "The k-points can move a metal's low modes far: in our tests a denser mesh raised one by half in one metal, and made a large imaginary one real in another.", "The remaining notes are on the crystal's structure and ground state.", "r²SCAN can give a metal moments that are too large, or that the real one lacks, and can choose the wrong order."], "caution": "Some of these results are doubtful; see the notes after them.", "structure": {"cell": {"a": 5.8, "c": 12.218}, "sites": [["Nb", "2a", 0, 0, 0], ["Nb", "4f", "1/3", "2/3", 0.5024], ["V", "2c", "1/3", "2/3", 0.25], ["S", "12i", 0.0032, 0.3346, 0.372]], "relaxed_in": "r²SCAN", "starting_structure": "a calculated one from the Materials Project"}, "values": {"lines_allowed_by_symmetry": 23, "strongest_line_cm-1": null, "strongest_line_percent_of_area": null, "strongest_line_efficiency_1e-9_per_cm_per_sr": null, "total_efficiency_1e-9_per_cm_per_sr": null, "lines": [{"frequency_cm-1": 75, "symmetry": "E2", "kinetic_energy_and_motion": "Nb 64%, S 36%"}, {"frequency_cm-1": 170, "symmetry": "E2", "kinetic_energy_and_motion": "V 42%, Nb 39%, S 19%"}, {"frequency_cm-1": 180, "symmetry": "E1", "kinetic_energy_and_motion": "Nb 69%, S 22%"}, {"frequency_cm-1": 190, "symmetry": "E2", "kinetic_energy_and_motion": "Nb 45%, S 30%, V 25%"}, {"frequency_cm-1": 201, "symmetry": "E1", "kinetic_energy_and_motion": "Nb 71%, S 29%"}, {"frequency_cm-1": 205, "symmetry": "A1", "kinetic_energy_and_motion": "Nb 73%, S 27%"}, {"frequency_cm-1": 205, "symmetry": "E2", "kinetic_energy_and_motion": "Nb 64%, S 27%"}, {"frequency_cm-1": 215, "symmetry": "E1", "kinetic_energy_and_motion": "V 70%, Nb 20%"}, {"frequency_cm-1": 272, "symmetry": "E1", "kinetic_energy_and_motion": "S 96%"}, {"frequency_cm-1": 282, "symmetry": "E2", "kinetic_energy_and_motion": "S 87%"}, {"frequency_cm-1": 301, "symmetry": "E1", "kinetic_energy_and_motion": "S 88%; stretches Nb–S"}, {"frequency_cm-1": 304, "symmetry": "E2", "kinetic_energy_and_motion": "S 79%; stretches Nb–S"}, {"frequency_cm-1": 331, "symmetry": "A1", "kinetic_energy_and_motion": "S 100%"}, {"frequency_cm-1": 332, "symmetry": "E2", "kinetic_energy_and_motion": "S 92%; stretches Nb–S"}, {"frequency_cm-1": 334, "symmetry": "E1", "kinetic_energy_and_motion": "S 91%; stretches Nb–S"}, {"frequency_cm-1": 341, "symmetry": "A1", "kinetic_energy_and_motion": "S 79%, Nb 21%; stretches Nb–S"}, {"frequency_cm-1": 352, "symmetry": "E2", "kinetic_energy_and_motion": "S 69%, Nb 31%; stretches Nb–S"}, {"frequency_cm-1": 356, "symmetry": "E1", "kinetic_energy_and_motion": "S 69%, Nb 31%; stretches Nb–S"}, {"frequency_cm-1": 369, "symmetry": "E1", "kinetic_energy_and_motion": "S 75%, Nb 22%; stretches Nb–S"}, {"frequency_cm-1": 370, "symmetry": "E2", "kinetic_energy_and_motion": "S 74%, Nb 25%; stretches Nb–S"}, {"frequency_cm-1": 382, "symmetry": "E1", "kinetic_energy_and_motion": "S 84%; stretches Nb–S and V–S"}, {"frequency_cm-1": 383, "symmetry": "E2", "kinetic_energy_and_motion": "S 85%; stretches Nb–S"}, {"frequency_cm-1": 402, "symmetry": "A1", "kinetic_energy_and_motion": "S 95%; stretches Nb–S"}], "optical_modes_by_where_symmetry_allows_them": {"Raman": "4A1 + 10E2", "infrared": "5A2", "Raman and infrared": "9E1", "neither Raman nor infrared": "5B1 + 5B2"}}, "ground_state": {"method": "r²SCAN", "program": "dft", "energy_above_hull_meV_per_atom": 0, "magnetic_order": "antiferromagnetic", "kind_of_order_is_decided_in_this_method": false}, "notes_on_the_results": {"notes": ["In r²SCAN the crystal has no gap, so any laser would be in resonance.", "A separate calculation of its harmonic spectrum, by frozen waves, found no imaginary mode at its own wavevectors.", "The remaining notes are on the crystal's structure and ground state.", "The magnetic order is undecided, since the lowest states are too close to rank with confidence.", "The ground state's bands, in r²SCAN, touch or overlap only slightly, and that functional can close a real gap."]}, "run_times": {"this_property": ["r²SCAN finite-difference Γ-point phonons with their ground state (20 atoms, 324 k-points, spin-polarised): 32 min on 16 vCPUs (AMD EPYC)."]}}